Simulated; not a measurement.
{"reaction": "Ru(C2H4)(CO)4 → Ru(C2H4)(CO)3 + CO", "what": "Loss of CO from tetracarbonyl(ethylene)ruthenium as a neutral molecule, in the gas", "ligands": {"C2H4": "ethylene", "CO": "carbonyl"}, "about": "Each species is calculated as one uncharged molecule in vacuum, in its lowest form found, whatever its form in a real solid, liquid or vapour. Molecules are chosen to fill series, and some have never been made.", "series": ["Loss of CO from Ru(CO)4Z (Z neutral) as a neutral molecule, in the gas"], "method": {"program": "The DFT code, in Gaussian basis sets, with all electrons and scalar relativity (X2C).", "structures": "Shapes, conformers and spins were searched with the learned potential OrbMol-v2. The lowest few of each spin were then relaxed in PBE0-D3(BJ), which also gave the harmonic vibrations. That used x2c-TZVPPall on C and H, and the energies' basis on other atoms.", "energies": "Single points on those structures, each with a search for lower electronic states, in x2c-TZVPPall (quadruple zeta from K on) with added diffuse functions, and with no counterpoise correction. Open shells are unrestricted, and so is a singlet where that lowers it. Each species has the spin that is lowest in ωB97M-V, which is the main method. ωB97M(2) is a double hybrid. Its second-order term can fail badly for a partly filled d shell, above all in the first row.", "CCSD(T)": "On restricted Hartree–Fock orbitals, in x2c-TZVPPall, plus MP2's change on going to x2c-QZVPPall with added diffuse functions. Hf to Hg instead have cc-pwCVTZ-PP and cc-pwCVQZ-PP, with core potentials. The valence is correlated, with any shells just under it, and the rest is frozen. It isn't extrapolated to a complete basis.", "thermal_terms": "An ideal gas at 1 bar, of rigid rotors with PBE0-D3(BJ)'s unscaled harmonic vibrations. The entropy of modes under about 100 cm⁻¹ is damped by Grimme's formula. Only one conformer counts, so entropies and free energies of floppy molecules are rough. All the methods share these terms, and the spin–orbit shift.", "charges_and_bond_orders": "Intrinsic charges and spin populations come from the DFT code's own form of intrinsic atomic orbitals, and bond orders are Wiberg–Mayer indices in similar orbitals.", "spin_orbit_coupling": "Its shift is that of self-consistent two-component PBE0, in a triple-zeta basis with spin–orbit core potentials on heavy atoms. A light degenerate radical has its first-order lowering instead, and a free F, Cl or Br atom has its hydride's shift plus that lowering (an atom's from the DFT code's built-in PBE atom)."}, "check_against_measurements": "On 25 measured binding enthalpies of neutral ligands (mostly CO on transition metals, and amines and ethers on group 13), ωB97M-V is off by a mean of 13 kJ/mol (12%), and misses the marks that were set beforehand. Its changes between like molecules are 52% off, and 23 of the 27 clear ones have the right sign. The other methods' mean errors are PBE0-D3(BJ) 14% (a miss), r²SCAN-D4 17% (a miss), ωB97M(2) 27% (a miss), CCSD(T) 9.9% on 18. CCSD(T)'s leaves out 2 cases with a free Cu atom or opposed spins, withheld by a rule made after this check showed that such values can be far off.", "check_of_the_search": "Of 139 random reactions that were searched again, with 2.5 times the effort and other random starts, 0 of 263 species and 2 of 32 saddles came out over 4 kJ/mol lower. The largest fall in a barrier was 41 kJ/mol (13%). The reaction enthalpies moved by a mean of 0.1 kJ/mol (0.04%). That leaves out 1 whose repeat hadn't ended.", "products_less_reactants": {"enthalpy_at_298_K_kJ_per_mol": {"ωB97M-V": 138.5, "PBE0-D3(BJ)": 146.2, "r²SCAN-D4": 151.0, "ωB97M(2)": 150.7, "CCSD(T)": 138.2}, "agreement": "The 5 values agree on its sign. They span 13 kJ/mol, or 9% of ωB97M-V's.", "its_parts_kJ_per_mol": {"ωB97M-V electronic energy": 145.3, "spin–orbit shift": -0.1, "PBE0-D3(BJ) zero-point energy": -9.3, "heating to 298 K": 2.6}, "PBE0-D3(BJ)_entropy_at_298_K_J_per_mol_K": 161, "ωB97M-V_Gibbs_energy_at_1_bar_kJ_per_mol": {"298 K": 91, "500 K": 57, "700 K": 24}, "D3(BJ)_dispersion's_part_of_PBE0's_value_kJ_per_mol": 7.0}, "the_broken_bond_in_PBE0-D3(BJ)": {"ligand": "CO", "distances_Å": {"Ru–C": 1.934}, "bond_order": 0.8, "relaxed_force_constant_N_per_m": 244, "ligand's_intrinsic_charge_e": -0.04, "ligand's_Bader_charge_e": -0.11, "electronic_energy_to_part_the_unrelaxed_fragments_kJ_per_mol": 209, "their_relaxation_afterwards_kJ_per_mol": {"the rest": -56, "the ligand": -1}}, "ceilings_on_the_rate": {"method": "A rough ceiling, as no path was searched: the equilibrium constant, times the rate at which the two products would rejoin if every collision of hard spheres 5 Å across did so, and at most kT/h. A barrier to rejoining, a change of spin or the need to line up makes the real rate lower, perhaps by powers of ten. It's the forward rate alone, in the high-pressure limit, so a small molecule at a reactor's pressure can be far slower, and a surface far faster. The rates aren't checked against measurements, and an error of 10 kJ/mol changes one 8-fold at 300 °C. The methods share their entropies, whose error can be tenfold too, and isn't in the spread.", "200 °C": {"log10_of_the_rate_per_s": {"ωB97M-V": 3.1, "PBE0-D3(BJ)": 2.3, "r²SCAN-D4": 1.7, "ωB97M(2)": 1.8, "CCSD(T)": 3.2}, "spread_across_methods_in_powers_of_ten": 1.4, "in_ωB97M-V": {"set_by": "the products' parting", "ΔH_kJ_per_mol": 137, "log10_of_the_prefactor_of_exp(−ΔH/RT)_per_s": 18.3}}, "300 °C": {"log10_of_the_rate_per_s": {"ωB97M-V": 5.8, "PBE0-D3(BJ)": 5.1, "r²SCAN-D4": 4.6, "ωB97M(2)": 4.7, "CCSD(T)": 5.8}, "spread_across_methods_in_powers_of_ten": 1.2, "in_ωB97M-V": {"set_by": "the products' parting", "ΔH_kJ_per_mol": 136, "log10_of_the_prefactor_of_exp(−ΔH/RT)_per_s": 18.2}}, "400 °C": {"log10_of_the_rate_per_s": {"ωB97M-V": 7.6, "PBE0-D3(BJ)": 7.0, "r²SCAN-D4": 6.7, "ωB97M(2)": 6.7, "CCSD(T)": 7.7}, "spread_across_methods_in_powers_of_ten": 1.0, "in_ωB97M-V": {"set_by": "the products' parting", "ΔH_kJ_per_mol": 135, "log10_of_the_prefactor_of_exp(−ΔH/RT)_per_s": 18.1}}}, "species": [{"species": "Ru(C2H4)(CO)4", "name": "tetracarbonyl(ethylene)ruthenium", "formula": "C6H4O4Ru", "spin": "singlet", "spins_tried": ["singlet", "triplet"], "starts_relaxed": {"by the learned potential": 30, "by DFT, until clearly higher": 2}, "in_PBE0-D3(BJ)": {"bonds_to_the_centre": [{"ligand": "C2H4", "count": 1, "binds": "by 2 of its 2 possible donor atoms", "distances_Å": {"Ru–C": [2.217, 2.217]}, "sum_of_those_bonds'_orders": 0.85, "ligand's_intrinsic_charge_e": -0.27}, {"ligand": "CO", "count": 4, "distances_Å": {"Ru–C": 1.93}, "bond_order": 0.81, "relaxed_force_constant_N_per_m": 252, "ligand's_intrinsic_charge_e": -0.11}], "angles_degrees": {"C–Ru–C": [92, 109, 174], "C–Ru–C2H4": [87, 125]}, "centre's_charge_e": {"intrinsic": 0.57, "Bader": 0.75}, "dipole_moment_D": 1.25, "highest_filled_level_eV": -6.77, "orbital_gap_eV": 5.33, "zero_point_energy_kJ_per_mol": 230.8, "entropy_at_298_K_J_per_mol_K": 456, "strongest_harmonic_infrared_bands_[cm⁻¹,km/mol]": [[618, 101], [633, 103], [2099, 1181], [2122, 1950], [2200, 111]], "atoms_Å": "Ru 0.000 0.000 0.000; C -0.135 -0.150 -2.208; C 1.215 0.078 -1.853; H -0.724 0.653 -2.631; H -0.449 -1.137 -2.525; H 1.654 1.056 -2.004; H 1.929 -0.734 -1.900; C -1.790 -0.236 0.681; O -2.846 -0.375 1.083; C 0.322 -1.906 0.007; O 0.522 -3.022 -0.030; C -0.265 1.903 -0.217; O -0.408 3.016 -0.385; C 1.214 0.274 1.475; O 1.929 0.435 2.346"}}, {"species": "Ru(C2H4)(CO)3", "name": "tricarbonyl(ethylene)ruthenium", "formula": "C5H4O3Ru", "spin": "singlet", "spins_tried": ["singlet", "triplet"], "starts_relaxed": {"by the learned potential": 30, "by DFT, until clearly higher": 4}, "in_PBE0-D3(BJ)": {"bonds_to_the_centre": [{"ligand": "C2H4", "count": 1, "binds": "by 2 of its 2 possible donor atoms", "distances_Å": {"Ru–C": [2.232, 2.232]}, "sum_of_those_bonds'_orders": 0.74, "ligand's_intrinsic_charge_e": -0.14}, {"ligand": "CO", "count": 1, "distances_Å": {"Ru–C": 1.871}, "bond_order": 1.08, "relaxed_force_constant_N_per_m": 316, "ligand's_intrinsic_charge_e": -0.04}, {"ligand": "CO", "count": 2, "distances_Å": {"Ru–C": 1.889}, "bond_order": 0.96, "relaxed_force_constant_N_per_m": 259, "ligand's_intrinsic_charge_e": -0.11}], "angles_degrees": {"C–Ru–C": [89, 130], "C–Ru–C2H4": [99, 159]}, "centre's_charge_e": {"intrinsic": 0.4, "Bader": 0.63}, "dipole_moment_D": 2.86, "highest_filled_level_eV": -6.66, "orbital_gap_eV": 4.37, "zero_point_energy_kJ_per_mol": 208.1, "entropy_at_298_K_J_per_mol_K": 419, "strongest_harmonic_infrared_bands_[cm⁻¹,km/mol]": [[498, 30], [605, 96], [2064, 1614], [2076, 752], [2148, 564]], "atoms_Å": "Ru 0.000 0.000 0.000; C -1.535 0.298 -1.593; C -0.461 -0.380 -2.151; H -2.451 -0.224 -1.345; H -1.622 1.372 -1.704; H 0.301 0.160 -2.701; H -0.519 -1.442 -2.351; C 1.104 0.606 1.384; O 1.799 1.054 2.171; C 1.154 -1.476 -0.234; O 1.714 -2.473 -0.259; C -1.491 0.203 1.141; O -2.373 0.121 1.865"}}, {"species": "CO", "name": "carbon monoxide", "formula": "CO", "smiles": "[C-]#[O+]", "spin": "singlet"}], "run_times": ["search over shapes, conformers and spins, with the learned potential OrbMol-v2, 3 runs (2 to 15 atoms): 11 to 124 s each on 4 vCPUs (AMD EPYC, Intel Xeon).", "PBE0-D3(BJ) relaxations and vibrations, in the DFT code, 2 runs (13 to 15 atoms): 495 to 542 s each on 8 vCPUs (AMD EPYC).", "single points in four functionals, with PBE0's charges and bond orders, in the DFT code, 2 runs (13 to 15 atoms): 156 to 238 s each on 8 vCPUs (AMD EPYC).", "PBE0-D3(BJ) relaxations and vibrations, in the DFT code (2 atoms): 6 s on 4 vCPUs (AMD EPYC).", "single points in four functionals, with PBE0's charges and bond orders, in the DFT code (2 atoms): 9 s on 4 vCPUs (AMD EPYC).", "PBE0 single points without and with spin–orbit coupling, in the DFT code (15 atoms): 15 s on 8 vCPUs (AMD EPYC).", "CCSD(T) in a triple-zeta basis, and MP2 in a quadruple-zeta one, in the DFT code, 2 runs (13 to 15 atoms): 268 to 775 s each on 16 vCPUs (AMD EPYC).", "PBE0 single points without and with spin–orbit coupling, in the DFT code, 2 runs (2 to 13 atoms): 3 to 14 s each on 4 vCPUs (AMD EPYC).", "CCSD(T) in a triple-zeta basis, and MP2 in a quadruple-zeta one, in the DFT code (2 atoms): 3 s on 4 vCPUs (AMD EPYC).", "PBE0-D3(BJ) single points of the two unrelaxed fragments, in the DFT code (13 atoms): 34 s on 4 vCPUs (AMD EPYC)."]}